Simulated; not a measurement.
{"formula": "CsAg5Te3", "space_group": "P4_2/mnm", "property": "the band gap as a Kohn–Sham gap plus an explicit derivative discontinuity", "method": {"name": "the GLLB-SC potential, starting from the crystal as relaxed in r²SCAN+rVV10", "program": "GPAW 26.7.0", "run_in": "GLLB-SC", "in_general": "Kuisma and colleagues' potential (2010) models exact exchange, and jumps when an electron is added. It runs self-consistently on the ground state's structure, in any antiferromagnetic order, without spin–orbit coupling. Against measured gaps (Tran and Blaha's list, 2017), at measured cells, ours err by 0.35 eV without bias for 29 common s–p semiconductors. They average 0.8 eV too high for 19 wide-gap insulators, and 0.9 too low for four copper(I) compounds. GPAW gives the levels and the discontinuity, and our own scripts find the band edges. Any check in JDFTx uses pseudopotentials from an atomic solver of our own, since it can't read GPAW's files."}, "structure": {"cell": {"a": 14.619, "c": 4.547}, "sites": [["Cs", "4f", 0.1114, 0.1114, 0], ["Ag", "4g", 0.1802, 0.8198, 0], ["Ag", "8i", 0.0143, 0.3977, 0], ["Ag", "8i", 0.211, 0.415, 0], ["Te", "4f", 0.3998, 0.3998, 0], ["Te", "8i", 0.1765, 0.6146, 0]], "relaxed_in": "r²SCAN+rVV10", "starting_structure": "a measured one from the Crystallography Open Database"}, "values": {"band_gap_in_GLLB-SC_in_eV": 0.33, "excess_of_the_least_direct_gap_over_the_band_gap_in_GLLB-SC_in_eV": 0}, "notes_on_the_results": {"notes": ["Band gap in GLLB-SC, by GPAW, on the structure that r²SCAN+rVV10 gave: 0.33 eV, direct, at Γ.", "The Kohn–Sham levels lie 0.23 eV apart, and the derivative discontinuity raises the empty ones by 0.10 eV.", "Band gap in r²SCAN+rVV10 itself, by our DFT code in the ground state: 0.17 eV, direct, at Γ."]}, "run_times": {"this_calculation": ["GPAW, GLLB-SC ground state and band-edge search (36 atoms, 20 k-points): 37 min on 16 vCPUs (AMD EPYC)."]}}